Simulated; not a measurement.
{"formula": "Ag2MnAuCl8", "space_group": "P-1", "property": "magnetic ground state among collinear orders", "method": {"name": "r²SCAN+U (U = 1.7 eV on Mn)", "program": "dft", "known_error": "On oxides and halides with a U in our tests, it told rightly whether a magnet has a net moment or is an antiferromagnet in 158 of 184, missed measured ordered moments by 0.3 μB on average, and gave an order to 10 of 11 that really have none. Its competing phases and elements may have used any of our builds. Put on one zero, their energies agreed within 0.13 meV per atom in nine of ten, but about one magnetic run in fifty ended in another state."}, "notes": ["The moments are spins alone, and a site's is that within a sphere whose radius is about 0.4 of its atom's shortest bond.", "A label such as Cl2 counts that element's sites, in the structure's order.", "The values with spin–orbit coupling rest on a further run, with no atom moved and the spins started along c. All the others leave it out.", "In our tests on five chlorides and bromides, the gap in r²SCAN with a U was up to 1.5 eV too narrow."], "caution": "Some of these results are doubtful; see the notes after them.", "structure": {"cell": {"a": 5.926, "b": 6.044, "c": 8.146, "alpha": 84.17, "beta": 83.59, "gamma": 84.32}, "sites": [["Ag", "2i", 0.4756, 0.5329, 0.7546], ["Mn", "1a", 0, 0, 0], ["Au", "1b", 0, 0, 0.5], ["Cl", "2i", 0.1922, 0.1658, 0.2615], ["Cl", "2i", 0.2516, 0.1574, 0.7995], ["Cl", "2i", 0.2468, 0.6778, 0.0199], ["Cl", "2i", 0.2623, 0.6846, 0.4902]], "relaxed_in": "r²SCAN+U (U = 1.7 eV on Mn)", "starting_structure": "a calculated one from the Alexandria database"}, "values": {"magnetic_order": "ferromagnetic", "kind_of_order_is_decided_in_this_method": false, "net_moment_μB_per_formula_unit": 4.0, "magnetisation_T": 0.16, "site_moments_μB": {"Ag": -0.03, "Mn": 3.85, "Cl2": -0.04, "Cl3": -0.05}, "with_spin_orbit": {"sizes_of_spin_moments_μB": {"Mn": 3.85}, "net_spin_moment_μB_per_formula_unit": 4.0}, "without_it_on_the_same_k_points": {"sizes_of_spin_moments_μB": {"Mn": 3.85}, "net_spin_moment_μB_per_formula_unit": 4.0}, "list_of_orders": [{"order": "parallel spins", "energy_meV_per_magnetic_atom": 0}, {"order": "spins opposed in none of the Mn–Mn pairs at 5.93 Å, none at 6.04 Å and all at 8.15 Å", "energy_meV_per_magnetic_atom": 0.8}, {"order": "spins opposed in all of the Mn–Mn pairs at 5.93 Å, all at 6.04 Å and none at 8.15 Å", "energy_meV_per_magnetic_atom": 1.9}, {"order": "spins opposed in all of the Mn–Mn pairs at 5.93 Å, all at 6.04 Å and all at 8.15 Å", "energy_meV_per_magnetic_atom": 2.1}]}, "ground_state": {"method": "r²SCAN+U", "program": "dft", "energy_above_hull_meV_per_atom": 33}, "notes_on_the_results": {"notes": ["By their coarse meshes of k-points, the list's energies can be several meV off.", "Started from a learned potential's guess instead, DFT relaxes the crystal into another form, with space group P-1 and 26.36 Å³ per atom, which is 6 meV per atom lower, and which the energy above the hull doesn't count. That form is ferromagnetic, with moments of up to 3.84 μB within atomic spheres.", "The magnetic order is undecided, since the lowest states are too close to rank with confidence. One of them has opposed spins and no net moment, and the values are for another.", "This is the lowest state found from eight collinear starts. The list's distances and energies, per Mn, are from rougher runs with fewer k-points, on the structure relaxed from parallel spins. With the full k-points, and relaxed only where that promised a gain, the best other state lies 0.8 meV per Mn higher. The gap depends on the order: in r²SCAN+U and on the same k-points, another state, with opposed spins and no net moment, has a gap that is 0.18 eV wider. The list leaves out further states, from +3.0 up.", "The electrons with a U may settle in several states, and this is the lowest that a search found in this cell."]}}